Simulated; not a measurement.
{"formula": "TiVO3", "space_group": "R3c", "property": "altermagnetism and spin splitting", "method": {"name": "r²SCAN+U (U = 1.4 eV on Ti and 1 eV on V)", "program": "dft", "known_error": "Its classing of a given order agreed with a second analysis for all 137 antiferromagnets in our tests, and r²SCAN overstated the largest splitting by 40% in the one metal that we set against photoemission (Yang et al., arXiv:2405.12575)."}, "notes": ["In the calculated order, spins are opposed in all of the V–V pairs at 3.74 Å and in none at 5.08 Å. The real crystal's pattern can be another.", "A mean splitting is over a k-mesh with points where symmetry allows no splitting, which in our tests made it typically 5% too low, and can hide most of a small one.", "The remaining notes are on the crystal's structure and ground state.", "In our tests on oxides, the gap in r²SCAN with a U missed measured ones by 0.5 eV on average, and was about as often too wide as too narrow.", "r²SCAN+U can choose the wrong magnetic order, or give one to a crystal that really has none."], "caution": "The crystal's structure or ground state is in some doubt; see the notes after the results.", "values": {"is_altermagnet": true, "largest_spin_moment_within_a_sphere_μB": 1.96, "wave_type": "g", "mean_splitting_in_the_top_1_eV_of_filled_states_eV": 0.022, "mean_splitting_in_the_bottom_1_eV_of_empty_states_eV": 0.022, "largest_splitting_in_those_filled_states_eV": 0.134, "is_clearly_below_other_sorts_of_order": true, "best_other_order_less_best_altermagnet_meV_per_magnetic_atom": 16}, "structure": {"cell": {"a": 5.079, "c": 13.973}, "sites": [["Ti", "6a", 0, 0, 0], ["V", "6a", 0, 0, 0.2003], ["O", "18b", 0.0122, 0.3689, 0.2685]], "relaxed_in": "r²SCAN+U (U = 1.4 eV on Ti and 1 eV on V)", "starting_structure": "a calculated one from the Materials Project"}, "ground_state": {"method": "r²SCAN+U", "program": "dft", "energy_above_hull_meV_per_atom": 16, "magnetic_order": "antiferromagnetic"}, "notes_on_the_results": {"notes": ["It is an altermagnet, of g-wave type. No translation or inversion takes one spin's atoms to the other's, but a glide reflection does. So the two spins' bands are split, with a sign that changes across four surfaces through Γ. Of the orders that were searched, the best that isn't an altermagnet lies 16 meV per V higher. That compares the best order of each sort on the structure and k-points of the search's rougher runs, and so leaves out what each gains by relaxing. An order that alternates from cell to cell is no altermagnet. For each of the 3 distinct ways to double the cell, the one that is most like this order was also run, with no atom moved from this order's own relaxed structure. The lowest of those, which alternates across the (012) planes, lies 19 meV per V higher. The energy that is given for the best other order counts the lowest of the doubled cells too.", "The splittings leave out spin–orbit coupling, and are between each band and the same band of the other spin at its k-point. The largest splitting found in the top 1 eV of the filled states is 0.13 eV, between −0.73 and −0.60 eV from the valence top, at a point near k = (0.18, 0.45, 0.27). Bands are paired in order of energy, which understates a splitting where they cross. Here k is in the reciprocal axes of the conventional cell.", "The remaining notes are on the crystal's structure and ground state.", "The crystal lies 16 meV per atom above another structure of this formula, one from the Materials Project in space group R-3."]}, "run_times": {"this_property": ["r²SCAN+U single point (10 atoms, 6×6×6 k-mesh, spin-polarised): 19 s on 4 vCPUs (AMD EPYC).", "r²SCAN+U single point, 3 runs (20 atoms, 108 k-points, spin-polarised): 9 to 16 s each on 16 vCPUs (AMD EPYC), summing to 40 s.", "Together these used 12 vCPU-minutes."]}}